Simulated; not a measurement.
{"formula": "Cs2TcF7", "space_group": "C2/c", "property": "effective masses", "method": {"name": "r²SCAN without spin–orbit coupling or phonons, as the bare bands' conductivity masses, averaged over each edge's carriers at 300 K", "program": "The DFT code and BoltzTraP2 26.3.1"}, "notes": ["A carrier's mass is the harmonic mean over directions.", "The distance to the next band is the least at one k-point, among the states within 0.1 eV of the edge.", "The moments are held in their order, which a real crystal may have lost at 300 K. Another order, even of nearly the same energy, can halve or double a heavy mass.", "Values are capped at 50 mₑ. A heavier mass is only rough, and the interpolation's noise can make it far too light.", "Coordinates of k are in the reciprocal axes of the conventional cell.", "The remaining notes are on the crystal's structure and ground state.", "r²SCAN can choose the wrong magnetic order, or give one to a crystal that really has none."], "caution": "Some of these results are doubtful; see the notes after them.", "values": {"electron_mass_mₑ": "over 50", "electron_masses_by_direction_mₑ": {"along b": "over 50", "along a": "over 50", "normal to the ab plane": "over 50"}, "electron_density_of_states_mass_mₑ": 28, "effective_density_of_conduction_states_at_300_K_per_cm3": 3.7e+21, "conduction_bottom_at": "zone-boundary point k = (0.5, 0.5, −0.5)", "distance_to_the_next_conduction_band_of_its_spin_eV": 0.05, "hole_mass_mₑ": "over 50", "hole_masses_by_direction_mₑ": {"normal to the ab plane": "over 50", "along b": "over 50", "along a": "over 50"}, "hole_density_of_states_mass_mₑ": 27, "effective_density_of_valence_states_at_300_K_per_cm3": 3.4e+21, "valence_top_at": "zone-boundary point k = (1, 0, −0.5)", "distance_to_the_next_valence_band_of_its_spin_eV": 0.07}, "structure": {"cell": {"a": 15.293, "b": 6.439, "c": 10.464, "beta": 134.44}, "sites": [["Cs", "8f", 0.1685, 0.0455, 0.2544], ["Tc", "4e", 0, 0.529, 0.25], ["F", "4e", 0, 0.8304, 0.25], ["F", "8f", 0.069, 0.2835, 0.4035], ["F", "8f", 0.0755, 0.3795, 0.9836], ["F", "8f", 0.1562, 0.4651, 0.8223]], "relaxed_in": "r²SCAN", "starting_structure": "a calculated one from the Alexandria database"}, "ground_state": {"method": "r²SCAN", "program": "dft", "energy_above_hull_meV_per_atom": 0, "magnetic_order": "antiferromagnetic", "kind_of_order_is_decided_in_this_method": false}, "notes_on_the_results": {"notes": ["Electrons, whose edge lies at the zone-boundary point k = (0.5, 0.5, −0.5): 83 mₑ along b, 410 along a and 2100 normal to the ab plane, with a harmonic mean of 200. Their density-of-states mass, with all bands and valleys, is 27.8 mₑ. At the edge's own wavevector, the next band of its spin lies 0.08 eV higher. Among the states within 0.1 eV of the edge, that vertical distance falls to about 0.05 eV.", "Holes, whose edge lies at the zone-boundary point k = (1, 0, −0.5): 220 mₑ normal to the ab plane, 260 along b and 3200 along a, with a harmonic mean of 340. Their density-of-states mass, with all bands and valleys, is 26.6 mₑ. At the edge's own wavevector, the next band of its spin lies 0.10 eV lower. Among the states within 0.1 eV of the edge, that vertical distance falls to about 0.07 eV.", "The gap of these bands, 2.28 eV, is well under HSE06's, 3.89, so their edges may be other states than the real ones, or have other shapes.", "The remaining notes are on the crystal's structure and ground state.", "The magnetic order is undecided, since the lowest states are too close to rank with confidence.", "Without a U, the gap in r²SCAN of a compound with moments on an open d shell can be several times too narrow."], "on_the_method": {"known_error": "We have no test on magnets or on bands as narrow as its electrons' and holes', whose masses depend strongly on the functional, and whose real carriers often hop as small polarons."}}, "run_times": {"this_property": ["r²SCAN single point with band energies, 5 runs (20 atoms, 108 k-points, spin-polarised): from 20 s (bands at 50 k-points) to 4.9 min (bands at 320 k-points) on 16 vCPUs, summing to 7.5 min.", "BoltzTraP2, band interpolation and Boltzmann transport (20 atoms, 10 bands, 50 irreducible k-points): 5 s on 4 vCPUs (AMD EPYC).", "Together these used 2.0 vCPU-hours."]}}